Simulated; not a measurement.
{"formula": "Na2CaPuO4", "space_group": "P2/m", "property": "effective masses", "method": {"name": "r²SCAN without spin–orbit coupling or phonons, as the bare bands' conductivity masses, averaged over each edge's carriers at 300 K", "program": "The DFT code and BoltzTraP2 26.3.1"}, "notes": ["A carrier's mass is the harmonic mean over directions.", "The distance to the next band is the least at one k-point, among the states within 0.1 eV of the edge.", "The moments are held in their order, which a real crystal may have lost at 300 K. Another order, even of nearly the same energy, can halve or double a heavy mass.", "In reality an actinide's 5f bands are much changed by spin–orbit coupling and by correlation, which are left out, so the figures for any edge that is made of them are only a rough guide.", "The remaining notes are on the crystal's structure and ground state.", "A partly filled 5f shell has several states in r²SCAN, and a calculation can end in one that is up to 0.1 eV per atom above the lowest, with another gap and another ranking of the magnetic orders.", "r²SCAN puts the filled 5f levels of plutonium too high and the empty ones too low, so the real gap may be much wider than r²SCAN's, as it was by 1.5 to 2 eV in our tests of three dioxides.", "With spin–orbit coupling a gap in r²SCAN is usually too narrow, so it needn't be nearer the real one than the gap without.", "r²SCAN can choose the wrong magnetic order, or give one to a crystal that really has none."], "caution": "Some of these results are doubtful; see the notes after them.", "values": {"electron_mass_mₑ": 5.9, "electron_masses_by_direction_mₑ": {"along c": 3.5, "along b": 5.7, "normal to the bc plane": 19}, "electron_density_of_states_mass_mₑ": 9.2, "effective_density_of_conduction_states_at_300_K_per_cm3": 7e+20, "distance_to_the_next_conduction_band_of_its_spin_eV": 0.0, "hole_mass_mₑ": 26, "hole_masses_by_direction_mₑ": {"at 16° from c": 15, "along b": 39, "at 16° from the normal to the bc plane": 48}, "hole_density_of_states_mass_mₑ": 16, "effective_density_of_valence_states_at_300_K_per_cm3": 1.5e+21, "distance_to_the_next_valence_band_of_its_spin_eV": 0.12}, "structure": {"cell": {"a": 5.8, "b": 3.467, "c": 5.891, "beta": 109.11}, "sites": [["Na", "1a", 0, 0, 0], ["Na", "1f", 0, 0.5, 0.5], ["Ca", "1e", 0.5, 0.5, 0], ["Pu", "1g", 0.5, 0, 0.5], ["O", "2m", 0.2875, 0, 0.7421], ["O", "2n", 0.2816, 0.5, 0.2735]], "relaxed_in": "r²SCAN", "starting_structure": "a calculated one from the Alexandria database"}, "ground_state": {"method": "r²SCAN", "program": "dft", "energy_above_hull_meV_per_atom": 3, "magnetic_order": "antiferromagnetic"}, "notes_on_the_results": {"notes": ["The gap of these bands, 1.42 eV, is well under HSE06's, 3.46, so their edges may be other states than the real ones, or have other shapes.", "The magnetic cell is twice as large as the crystal's primitive cell. That folds the bands, so the next band can be the same one, brought from another wavevector.", "The remaining notes are on the crystal's structure and ground state.", "The ground state's moments on plutonium are the spins alone, without the orbital moments that spin–orbit coupling brings. The real moments on plutonium, and their order, may be quite different, or they may vanish."], "on_the_method": {"known_error": "We have no test on magnets or on bands as narrow as its electrons' and holes', whose masses depend strongly on the functional, and whose real carriers often hop as small polarons."}}, "run_times": {"this_property": ["r²SCAN single point with band energies, 5 runs (16 atoms, 192 k-points, spin-polarised): from 30 s (bands at 68 k-points) to 97 s (bands at 320 k-points) on 16 vCPUs (Intel Xeon), summing to 4.5 min.", "BoltzTraP2, band interpolation and Boltzmann transport (16 atoms, 14 bands, 468 irreducible k-points): 12 s on 4 vCPUs (Intel Xeon).", "Together these used 73 vCPU-minutes."]}}